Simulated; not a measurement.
{"subject": "A step of wet etching: the Si–N bond of Si(NH₂)₃–N(SiH₃)₂, attacked in water by H₂O₂, keeping its O–O bond, with 3 further water molecules", "context": "The cluster is a free molecule that stands for one site of silicon nitride, with no lattice to hold it. The etchant is met in peroxide baths. Clusters and etchants are crossed systematically, so this needn't be a workable etch, and one step's rate isn't a film's etch rate.", "cluster_smiles": "N[Si:1](N)(N)[N:2]([SiH3])[SiH3]", "etchant_smiles": "[OH:3]O", "numbered_atoms": "1 is the centre, 2 leaves it, and 3 or an atom like it attacks. Protons on N, O, S and halogens are free to move, so the names are of the starting forms.", "total_charge": 0, "method": {"search": "A learned potential (OrbMol-v2), with a correction for the solvent that we fitted to DFT, searched at random for the complexes, intermediates and saddles, with protons passing directly or by way of the other molecules. It kept only paths on which the named etchant breaks the named bond, though a water may bind the centre too, and which leave the cluster's other bonds whole. So an attack by another of the molecules, on another bond or on a capping group may be faster. Most of that search ran on a quicker network that we taught to copy the potential, which then refined the lowest. All structures are closed shells, so no path by way of radicals, or of the solid's own electrons and holes, was searched.", "structures_and_vibrations": "B3LYP-D4 in PySCF, in a C-PCM continuum of water with SMD's radii (but at least 2 Å for metals), then converged the lowest candidates, followed each saddle downhill to both its ends by relaxations in short steps, and gave the vibrations, by differences of its forces. Its basis is def2-SVP on H to F, and def2-TZVP on heavier atoms without the main groups' f functions, with diffuse functions on N, chalcogens and halogens. Every structure, vibration and energy here is from DFT or beyond. ", "energies": "Final energies are single points by PySCF, in the def2-TZVPD basis with density fitting, in SMD's continuum of water at 25 °C, with SMD18's radii for Br and I and at least 2 Å for each metal. Elements past Kr have def2's scalar-relativistic core potentials, and there is no other relativity, no spin–orbit coupling and no counterpoise correction. The second continuum is C-PCM, with 1.2 times the van der Waals radii (1.32 Å for H, and at least 2.4 Å for metals) and no surface tensions. The values in a vacuum are on the same structures. There most ions with two or more negative charges don't bind their last electrons, which only the basis holds in. CCSD(T) is a composite estimate of its basis limit in a vacuum, with ωB97M-V's solvation energy added: Hartree–Fock in quadruple zeta, MP2's correlation extrapolated from triple and quadruple zeta (both by PySCF), and Psi4's DLPNO-CCSD(T) less its local MP2 in triple zeta, with its normal cut-offs, but for a tight one on pairs and looser ones on triples. The bases are jun-cc-pV(n+d)Z for H, B to F and Al to Cl, cc-pwCVnZ for the d block, and aug-cc-pwCVnZ less its highest diffuse shell for the heavier p block, with core potentials from Cu on. The d block's outer cores and the heavier p block's d shells are correlated, and other cores are frozen. On 14 small reactions of ours, the local approximation was 0.014 eV (0.6% of their mean size) from canonical CCSD(T) on average, and at most 0.04 eV (3%), and bound every complex a little too weakly.", "charges_and_bond_orders": "Charges, Wiberg's bond orders (both in intrinsic atomic orbitals) and frontier levels are ωB97M-V's in SMD. Atoms are numbered by their lines in that point's own structure, and angles are in degrees.", "free_energies": "A free energy adds to each method's energy the zero-point and thermal terms of a rigid rotor and harmonic oscillator, with Grimme's free-rotor entropy for soft modes, at 1 mol/L. Each state is the lowest arrangement that was found for it, with no symmetry number or entropy of conformers, so values are for one bond. Changes of conformer and of hydrogen bonds, the moves of protons away from an intermediate's centre or within the reactants' and products' complexes, and a metal's uptake of water are all taken to be fast.", "barriers_and_rates": "The barrier is the largest rise in free energy along the path, from the separate reactants, their complex, or any intermediate that is reached before that rise's top. B3LYP-D4, with estimated thermal terms, judges which minima off the path are so reached. But where such a minimum seemed deep enough to raise the barrier, and its way in lay within about 30 kJ/mol of that top, ωB97M-V at 25 °C settles it for all methods. Every method's barrier is along the path that is lowest by ωB97M-V, which needn't be its own lowest. Rates are Eyring's, with no tunnelling or recrossing. The continuum is that of pure water at 25 °C at every temperature, which is a rough stand-in for a hot or concentrated bath, and its own entropy is counted in the energy. Bringing molecules together costs a gas's entropy here, so a barrier from the separate reactants probably grows too fast with temperature, by roughly 15 kJ/mol in 100 K, and these rates give no reliable activation energy."}, "known_errors": "These calculations missed their check against measurements, in every method. On 31 measured rates of molecules in water, ωB97M-V's barriers are 13 kJ/mol (17%) off on average, which is over a hundredfold in rate. It orders 49 of 53 clearly different pairs of molecules' rates rightly, but its differences are about as far off as the measured ones are large. Against 19 etch rates of Si, Ge and their compounds, each taken as one site's barrier, it's 27 kJ/mol (30%) off, and orders only 16 of 21 clear pairs rightly, so it doesn't predict selectivities. Its 22 activation energies are 30 kJ/mol (51%) too low on average. No molecule tested an oxidation, fluoride's attack on Si, or any bond of Si or Ge but Si–O, and nothing tested HfO₂, ZrO₂, a low-k film or any III–V compound but AlN. For Si–N bonds, ωB97M-V's barriers are 38 kJ/mol (40%) too low on average against six etch rates of silicon nitride, and they wrongly make it faster than silica in dilute HF. In our own tests, three new searches in place of the one, with an earlier and less thorough way of following them up, moved 102 barriers by 4 kJ/mol (6%) on average, 13 of them by over 10, and by at most 26. Converging and vibrating the structures again in a triple-zeta basis on every atom moved 21 smaller cases' barriers by 1.2 kJ/mol (1.4%) on average, and by at most 4. The forces leave out the grid's response. Adding it, on a finer grid, moved 34 structures' free energies by 0.3 kJ/mol on average (0.4% of a typical barrier), and by at most 3.", "separate_reactants": {"about": "The zero of every level is the cluster alone at 1 mol/L, and the etchant together with its waters at 1 mol/L, each in the continuum.", "cluster": {"centre": "Si2", "centre's_charge": 1.73, "centre's_neighbours": [{"atoms": "Si2–N5", "group": "N(Si)(Si), which leaves", "length_ang": 1.753, "bond_order": 0.69, "charge": -1.33, "hydrogen_bonds_accepted": 0}, {"atoms": "Si2–N1", "group": "NH₂", "length_ang": 1.714, "bond_order": 0.82, "charge": -1.05, "hydrogen_bonds_accepted": 0, "angle_from_the_leaving_atom": 118}, {"atoms": "Si2–N3", "group": "NH₂", "length_ang": 1.719, "bond_order": 0.8, "charge": -1.04, "hydrogen_bonds_accepted": 0, "angle_from_the_leaving_atom": 104}, {"atoms": "Si2–N4", "group": "NH₂", "length_ang": 1.718, "bond_order": 0.8, "charge": -1.04, "hydrogen_bonds_accepted": 0, "angle_from_the_leaving_atom": 104}], "highest_filled_eV": -9.353, "lowest_empty_eV": 0.843}, "etchant_with_its_waters": {"molecules": "H₂O₂ + 3 H₂O", "highest_filled_eV": -10.452}}, "mechanism": "associative: the centre takes a new group, and the bond breaks afterwards", "lowest_path_found": [{"point": "the reactants' complex", "molecules": "Si₃H₁₂N₄ + H₂O₂ + 3 H₂O", "free_energy_at_25_C_kJ_per_mol": {"ωB97M-V": 16.3, "PBE0-D3(BJ)": 4.1, "r²SCAN-D4": 4.1, "LC-ωPBE-D3(BJ)": 13.1, "ωB97M-V in C-PCM": 17.9}, "energy_without_thermal_terms_by_ωB97M-V_kJ_per_mol": -42.9, "centre": "Si2", "centre's_charge": 1.75, "centre's_neighbours": [{"atoms": "Si2–N5", "group": "N(Si)(Si), which leaves", "length_ang": 1.744, "bond_order": 0.72, "charge": -1.33, "hydrogen_bonds_accepted": 0}, {"atoms": "Si2–N1", "group": "NH₂", "length_ang": 1.741, "bond_order": 0.75, "charge": -0.99, "hydrogen_bonds_accepted": 1, "angle_from_the_leaving_atom": 114}, {"atoms": "Si2–N3", "group": "NH₂", "length_ang": 1.733, "bond_order": 0.76, "charge": -1.01, "hydrogen_bonds_accepted": 1, "angle_from_the_leaving_atom": 111}, {"atoms": "Si2–N4", "group": "NH₂", "length_ang": 1.7, "bond_order": 0.85, "charge": -1.04, "hydrogen_bonds_accepted": 0, "angle_from_the_leaving_atom": 106}]}, {"point": "saddle 1", "what": "Between the two ends of its descents, Si2–O9 forms.", "unstable_mode_per_cm": "64i", "that_mode_mostly_changes": ["Si2–O9"], "free_energy_at_25_C_kJ_per_mol": {"ωB97M-V": 54.4, "PBE0-D3(BJ)": 54.4, "r²SCAN-D4": 45.4, "LC-ωPBE-D3(BJ)": 54.5, "ωB97M-V in C-PCM": 58.2}, "energy_without_thermal_terms_by_ωB97M-V_kJ_per_mol": -8.4, "centre": "Si2", "centre's_charge": 1.73, "centre's_neighbours": [{"atoms": "Si2–N5", "group": "N(Si)(Si), which leaves", "length_ang": 1.726, "bond_order": 0.75, "charge": -1.32, "hydrogen_bonds_accepted": 0}, {"atoms": "Si2–N1", "group": "NH₂", "length_ang": 1.694, "bond_order": 0.88, "charge": -1.02, "hydrogen_bonds_accepted": 0, "angle_from_the_leaving_atom": 121}, {"atoms": "Si2–N3", "group": "NH₂", "length_ang": 1.73, "bond_order": 0.78, "charge": -1.04, "hydrogen_bonds_accepted": 0, "angle_from_the_leaving_atom": 103}, {"atoms": "Si2–N4", "group": "NH₃", "length_ang": 1.842, "bond_order": 0.55, "charge": -0.79, "hydrogen_bonds_accepted": 0, "angle_from_the_leaving_atom": 110}, {"atoms": "Si2–O9", "group": "O(O)", "length_ang": 2.505, "bond_order": 0.14, "charge": -0.54, "hydrogen_bonds_accepted": 2, "angle_from_the_leaving_atom": 80}]}, {"point": "intermediate 1", "what": "an adduct", "molecules": "Si₃H₁₄N₄O₂ + 3 H₂O", "free_energy_at_25_C_kJ_per_mol": {"ωB97M-V": -3.2, "PBE0-D3(BJ)": -2.8, "r²SCAN-D4": -12.0, "LC-ωPBE-D3(BJ)": -4.2, "ωB97M-V in C-PCM": 1.6}, "energy_without_thermal_terms_by_ωB97M-V_kJ_per_mol": -72.7, "centre": "Si2", "centre's_charge": 1.7, "centre's_neighbours": [{"atoms": "Si2–N5", "group": "N(Si)(Si), which leaves", "length_ang": 1.775, "bond_order": 0.62, "charge": -1.33, "hydrogen_bonds_accepted": 0}, {"atoms": "Si2–N1", "group": "NH₂", "length_ang": 1.721, "bond_order": 0.81, "charge": -1.02, "hydrogen_bonds_accepted": 0, "angle_from_the_leaving_atom": 114}, {"atoms": "Si2–N3", "group": "NH₂", "length_ang": 1.722, "bond_order": 0.81, "charge": -1.02, "hydrogen_bonds_accepted": 0, "angle_from_the_leaving_atom": 115}, {"atoms": "Si2–N4", "group": "NH₃", "length_ang": 2.054, "bond_order": 0.38, "charge": -0.76, "hydrogen_bonds_accepted": 0, "angle_from_the_leaving_atom": 90}, {"atoms": "Si2–O8", "group": "O(O)", "length_ang": 1.794, "bond_order": 0.51, "charge": -0.54, "hydrogen_bonds_accepted": 1, "angle_from_the_leaving_atom": 89}]}, {"point": "saddle 2", "what": "Between the two ends of its descents, H16 moves from O9 to N3.", "unstable_mode_per_cm": "720i", "that_mode_mostly_changes": ["N3–H16", "O9–H16"], "free_energy_at_25_C_kJ_per_mol": {"ωB97M-V": 21.6, "PBE0-D3(BJ)": 11.1, "r²SCAN-D4": 0.4, "LC-ωPBE-D3(BJ)": 15.0, "ωB97M-V in C-PCM": 23.7}, "energy_without_thermal_terms_by_ωB97M-V_kJ_per_mol": -37.2, "centre": "Si2", "centre's_charge": 1.7, "centre's_neighbours": [{"atoms": "Si2–N5", "group": "N(Si)(Si), which leaves", "length_ang": 1.77, "bond_order": 0.65, "charge": -1.34, "hydrogen_bonds_accepted": 0}, {"atoms": "Si2–N1", "group": "NH₂", "length_ang": 1.712, "bond_order": 0.85, "charge": -1.01, "hydrogen_bonds_accepted": 0, "angle_from_the_leaving_atom": 119}, {"atoms": "Si2–N3", "group": "NH₂", "length_ang": 1.85, "bond_order": 0.58, "charge": -0.92, "hydrogen_bonds_accepted": 1, "angle_from_the_leaving_atom": 97}, {"atoms": "Si2–N4", "group": "NH₃", "length_ang": 2.01, "bond_order": 0.42, "charge": -0.75, "hydrogen_bonds_accepted": 0, "angle_from_the_leaving_atom": 91}, {"atoms": "Si2–O8", "group": "O(O)", "length_ang": 1.74, "bond_order": 0.63, "charge": -0.54, "hydrogen_bonds_accepted": 1, "angle_from_the_leaving_atom": 110}], "other_changing_bonds": [{"atoms": "N3–H16", "length_ang": 1.352, "bond_order": 0.37}, {"atoms": "O9–H16", "length_ang": 1.154, "bond_order": 0.48}]}, {"point": "intermediate 2", "what": "an adduct", "molecules": "Si₃H₁₄N₄O₂ + 3 H₂O", "free_energy_at_25_C_kJ_per_mol": {"ωB97M-V": 5.4, "PBE0-D3(BJ)": -1.5, "r²SCAN-D4": -10.9, "LC-ωPBE-D3(BJ)": -1.5, "ωB97M-V in C-PCM": 13.3}, "energy_without_thermal_terms_by_ωB97M-V_kJ_per_mol": -58.6, "centre": "Si2", "centre's_charge": 1.72, "centre's_neighbours": [{"atoms": "Si2–N5", "group": "N(Si)(Si), which leaves", "length_ang": 1.764, "bond_order": 0.65, "charge": -1.34, "hydrogen_bonds_accepted": 0}, {"atoms": "Si2–N1", "group": "NH₂", "length_ang": 1.709, "bond_order": 0.85, "charge": -1.02, "hydrogen_bonds_accepted": 0, "angle_from_the_leaving_atom": 117}, {"atoms": "Si2–N3", "group": "NH₃", "length_ang": 1.995, "bond_order": 0.42, "charge": -0.75, "hydrogen_bonds_accepted": 0, "angle_from_the_leaving_atom": 92}, {"atoms": "Si2–N4", "group": "NH₃", "length_ang": 1.928, "bond_order": 0.48, "charge": -0.77, "hydrogen_bonds_accepted": 0, "angle_from_the_leaving_atom": 94}, {"atoms": "Si2–O9", "group": "O(O)", "length_ang": 1.688, "bond_order": 0.71, "charge": -0.6, "hydrogen_bonds_accepted": 0, "angle_from_the_leaving_atom": 113}]}, {"point": "saddle 3", "what": "Between the two ends of its descents, Si2–O10 forms and H25 moves from O10 to O8.", "unstable_mode_per_cm": "122i", "that_mode_mostly_changes": ["Si2–O10"], "free_energy_at_25_C_kJ_per_mol": {"ωB97M-V": 44.1, "PBE0-D3(BJ)": 42.2, "r²SCAN-D4": 29.2, "LC-ωPBE-D3(BJ)": 39.5, "ωB97M-V in C-PCM": 51.8}, "energy_without_thermal_terms_by_ωB97M-V_kJ_per_mol": -28.6, "centre": "Si2", "centre's_charge": 1.69, "centre's_neighbours": [{"atoms": "Si2–N5", "group": "N(Si)(Si), which leaves", "length_ang": 1.782, "bond_order": 0.65, "charge": -1.32, "hydrogen_bonds_accepted": 0}, {"atoms": "Si2–N1", "group": "NH₂", "length_ang": 1.756, "bond_order": 0.75, "charge": -1.01, "hydrogen_bonds_accepted": 0, "angle_from_the_leaving_atom": 101}, {"atoms": "Si2–N3", "group": "NH₃", "length_ang": 1.963, "bond_order": 0.45, "charge": -0.75, "hydrogen_bonds_accepted": 0, "angle_from_the_leaving_atom": 95}, {"atoms": "Si2–N4", "group": "NH₃", "length_ang": 1.953, "bond_order": 0.47, "charge": -0.74, "hydrogen_bonds_accepted": 0, "angle_from_the_leaving_atom": 96}, {"atoms": "Si2–O9", "group": "O(O)", "length_ang": 1.739, "bond_order": 0.62, "charge": -0.59, "hydrogen_bonds_accepted": 0, "angle_from_the_leaving_atom": 94}, {"atoms": "Si2–O10", "group": "OH₂", "length_ang": 2.303, "bond_order": 0.21, "charge": -0.77, "hydrogen_bonds_accepted": 0, "angle_from_the_leaving_atom": 171}], "other_changing_bonds": [{"atoms": "O8–H25", "length_ang": 1.54, "bond_order": 0.18}, {"atoms": "O10–H25", "length_ang": 1.021, "bond_order": 0.66}], "other_imaginary_modes_counted_as_real_per_cm": ["41i", "24i"]}, {"point": "intermediate 3", "what": "an adduct", "molecules": "Si₃H₁₆N₄O₃ + 2 H₂O", "free_energy_at_25_C_kJ_per_mol": {"ωB97M-V": -14.5, "PBE0-D3(BJ)": -16.4, "r²SCAN-D4": -28.5, "LC-ωPBE-D3(BJ)": -20.9, "ωB97M-V in C-PCM": -5.4}, "energy_without_thermal_terms_by_ωB97M-V_kJ_per_mol": -96.6, "centre": "Si2", "centre's_charge": 1.68, "centre's_neighbours": [{"atoms": "Si2–N5", "group": "N(Si)(Si), which leaves", "length_ang": 1.834, "bond_order": 0.6, "charge": -1.32, "hydrogen_bonds_accepted": 0}, {"atoms": "Si2–N1", "group": "NH₂", "length_ang": 1.822, "bond_order": 0.64, "charge": -0.98, "hydrogen_bonds_accepted": 1, "angle_from_the_leaving_atom": 99}, {"atoms": "Si2–N3", "group": "NH₃", "length_ang": 1.981, "bond_order": 0.43, "charge": -0.74, "hydrogen_bonds_accepted": 0, "angle_from_the_leaving_atom": 92}, {"atoms": "Si2–N4", "group": "NH₃", "length_ang": 1.976, "bond_order": 0.44, "charge": -0.74, "hydrogen_bonds_accepted": 0, "angle_from_the_leaving_atom": 92}, {"atoms": "Si2–O9", "group": "O(O)", "length_ang": 1.845, "bond_order": 0.5, "charge": -0.55, "hydrogen_bonds_accepted": 1, "angle_from_the_leaving_atom": 171}, {"atoms": "Si2–O10", "group": "OH", "length_ang": 1.762, "bond_order": 0.55, "charge": -0.86, "hydrogen_bonds_accepted": 1, "angle_from_the_leaving_atom": 88}]}, {"point": "held point 1", "what": "No clearly lower saddle was found for this part, in which Si2–N5 breaks. So B3LYP-D4 held that bond at a series of lengths, and relaxed each structure from its neighbour, starting from an arrangement that the learned potential had searched for. This is that scan's highest point.", "scan's_lengths_ang": [1.88, 2.02, 2.17, 2.33, 2.5, 2.67], "scan's_B3LYP-D4_energies_above_a_minimum_with_the_bond_whole_kJ_per_mol": [49.3, 51.1, 59.3, 67.6, 72.6, 72.9], "free_energy_at_25_C_kJ_per_mol": {"ωB97M-V": 58.0, "PBE0-D3(BJ)": 50.6, "r²SCAN-D4": 36.6, "LC-ωPBE-D3(BJ)": 56.8, "ωB97M-V in C-PCM": 69.3}, "energy_without_thermal_terms_by_ωB97M-V_kJ_per_mol": -18.2, "centre": "Si2", "centre's_charge": 1.74, "centre's_neighbours": [{"atoms": "Si2–N5", "group": "N(Si)(Si), which leaves", "length_ang": 2.674, "bond_order": 0.15, "charge": -1.34, "hydrogen_bonds_accepted": 1}, {"atoms": "Si2–N1", "group": "NH₂", "length_ang": 1.767, "bond_order": 0.73, "charge": -0.98, "hydrogen_bonds_accepted": 1, "angle_from_the_leaving_atom": 83}, {"atoms": "Si2–N3", "group": "NH₃", "length_ang": 1.949, "bond_order": 0.47, "charge": -0.74, "hydrogen_bonds_accepted": 0, "angle_from_the_leaving_atom": 87}, {"atoms": "Si2–N4", "group": "NH₃", "length_ang": 1.938, "bond_order": 0.47, "charge": -0.75, "hydrogen_bonds_accepted": 0, "angle_from_the_leaving_atom": 88}, {"atoms": "Si2–O9", "group": "O(O)", "length_ang": 1.733, "bond_order": 0.64, "charge": -0.57, "hydrogen_bonds_accepted": 0, "angle_from_the_leaving_atom": 74}, {"atoms": "Si2–O10", "group": "OH", "length_ang": 1.69, "bond_order": 0.66, "charge": -0.93, "hydrogen_bonds_accepted": 0, "angle_from_the_leaving_atom": 171}]}, {"point": "the products' complex", "molecules": "SiH₉N₃O₃ + Si₂H₇N + 2 H₂O", "free_energy_at_25_C_kJ_per_mol": {"ωB97M-V": -19.4, "PBE0-D3(BJ)": -22.8, "r²SCAN-D4": -39.9, "LC-ωPBE-D3(BJ)": -20.0, "ωB97M-V in C-PCM": -10.6}, "energy_without_thermal_terms_by_ωB97M-V_kJ_per_mol": -90.1, "centre": "Si2", "centre's_charge": 1.76, "centre's_neighbours": [{"atoms": "Si2–N5", "group": "NH(Si)(Si), which leaves", "length_ang": 3.822, "bond_order": 0, "charge": -1.2, "hydrogen_bonds_accepted": 0}, {"atoms": "Si2–N1", "group": "NH₂", "length_ang": 1.714, "bond_order": 0.83, "charge": -1.04, "hydrogen_bonds_accepted": 0}, {"atoms": "Si2–N3", "group": "NH₃", "length_ang": 1.941, "bond_order": 0.47, "charge": -0.78, "hydrogen_bonds_accepted": 0}, {"atoms": "Si2–N4", "group": "NH₃", "length_ang": 1.971, "bond_order": 0.43, "charge": -0.75, "hydrogen_bonds_accepted": 0}, {"atoms": "Si2–O9", "group": "O(O)", "length_ang": 1.699, "bond_order": 0.68, "charge": -0.61, "hydrogen_bonds_accepted": 0}, {"atoms": "Si2–O10", "group": "OH", "length_ang": 1.663, "bond_order": 0.72, "charge": -0.95, "hydrogen_bonds_accepted": 0}]}], "another_path": {"mechanism": "associative: the centre takes a new group, and the bond breaks afterwards", "points": ["the reactants' complex", "saddle 1", "intermediate 1", "saddle 2", "intermediate 2", "saddle 3", "intermediate 3", {"point": "saddle 4", "what": "Between the two ends of its descents, H25 moves from O8 to N5.", "unstable_mode_per_cm": "679i", "that_mode_mostly_changes": ["O8–H25", "N5–H25"], "free_energy_at_25_C_kJ_per_mol": {"ωB97M-V": 50.3, "PBE0-D3(BJ)": 46.6, "r²SCAN-D4": 29.9, "LC-ωPBE-D3(BJ)": 45.1, "ωB97M-V in C-PCM": 58.0}, "energy_without_thermal_terms_by_ωB97M-V_kJ_per_mol": -22.1, "centre": "Si2", "centre's_charge": 1.7, "centre's_neighbours": [{"atoms": "Si2–N5", "group": "NH(Si)(Si), which leaves", "length_ang": 1.997, "bond_order": 0.43, "charge": -1.19, "hydrogen_bonds_accepted": 0}, {"atoms": "Si2–N1", "group": "NH₂", "length_ang": 1.783, "bond_order": 0.7, "charge": -1.06, "hydrogen_bonds_accepted": 0, "angle_from_the_leaving_atom": 97}, {"atoms": "Si2–N3", "group": "NH₃", "length_ang": 2.003, "bond_order": 0.44, "charge": -0.74, "hydrogen_bonds_accepted": 0, "angle_from_the_leaving_atom": 90}, {"atoms": "Si2–N4", "group": "NH₃", "length_ang": 1.98, "bond_order": 0.43, "charge": -0.76, "hydrogen_bonds_accepted": 0, "angle_from_the_leaving_atom": 169}, {"atoms": "Si2–O9", "group": "O(O)", "length_ang": 1.786, "bond_order": 0.56, "charge": -0.62, "hydrogen_bonds_accepted": 0, "angle_from_the_leaving_atom": 85}, {"atoms": "Si2–O10", "group": "OH", "length_ang": 1.738, "bond_order": 0.58, "charge": -0.91, "hydrogen_bonds_accepted": 0, "angle_from_the_leaving_atom": 91}], "other_changing_bonds": [{"atoms": "N5–H25", "length_ang": 1.191, "bond_order": 0.52}, {"atoms": "O8–H25", "length_ang": 1.332, "bond_order": 0.32}]}, {"point": "intermediate 4", "what": "an adduct", "molecules": "Si₃H₁₆N₄O₃ + 2 H₂O", "free_energy_at_25_C_kJ_per_mol": {"ωB97M-V": 41.6, "PBE0-D3(BJ)": 41.0, "r²SCAN-D4": 27.8, "LC-ωPBE-D3(BJ)": 35.0, "ωB97M-V in C-PCM": 54.4}, "energy_without_thermal_terms_by_ωB97M-V_kJ_per_mol": -31.2, "centre": "Si2", "centre's_charge": 1.71, "centre's_neighbours": [{"atoms": "Si2–N5", "group": "NH(Si)(Si), which leaves", "length_ang": 2.023, "bond_order": 0.4, "charge": -1.1, "hydrogen_bonds_accepted": 0}, {"atoms": "Si2–N1", "group": "NH₂", "length_ang": 1.777, "bond_order": 0.68, "charge": -1.03, "hydrogen_bonds_accepted": 0, "angle_from_the_leaving_atom": 90}, {"atoms": "Si2–N3", "group": "NH₃", "length_ang": 1.986, "bond_order": 0.45, "charge": -0.76, "hydrogen_bonds_accepted": 0, "angle_from_the_leaving_atom": 88}, {"atoms": "Si2–N4", "group": "NH₃", "length_ang": 1.989, "bond_order": 0.43, "charge": -0.75, "hydrogen_bonds_accepted": 0, "angle_from_the_leaving_atom": 174}, {"atoms": "Si2–O9", "group": "O(O)", "length_ang": 1.77, "bond_order": 0.58, "charge": -0.63, "hydrogen_bonds_accepted": 0, "angle_from_the_leaving_atom": 87}, {"atoms": "Si2–O10", "group": "OH", "length_ang": 1.731, "bond_order": 0.6, "charge": -0.92, "hydrogen_bonds_accepted": 0, "angle_from_the_leaving_atom": 93}]}, {"point": "saddle 5", "what": "Between the two ends of its descents, Si2–N5 breaks.", "unstable_mode_per_cm": "114i", "that_mode_mostly_changes": ["Si2–N5"], "free_energy_at_25_C_kJ_per_mol": {"ωB97M-V": 60.0, "PBE0-D3(BJ)": 58.7, "r²SCAN-D4": 43.1, "LC-ωPBE-D3(BJ)": 58.3, "ωB97M-V in C-PCM": 70.7}, "energy_without_thermal_terms_by_ωB97M-V_kJ_per_mol": -18.4, "centre": "Si2", "centre's_charge": 1.72, "centre's_neighbours": [{"atoms": "Si2–N5", "group": "NH(Si)(Si), which leaves", "length_ang": 2.364, "bond_order": 0.22, "charge": -1.15, "hydrogen_bonds_accepted": 0}, {"atoms": "Si2–N1", "group": "NH₂", "length_ang": 1.76, "bond_order": 0.74, "charge": -1.05, "hydrogen_bonds_accepted": 0, "angle_from_the_leaving_atom": 91}, {"atoms": "Si2–N3", "group": "NH₃", "length_ang": 1.969, "bond_order": 0.46, "charge": -0.76, "hydrogen_bonds_accepted": 0, "angle_from_the_leaving_atom": 86}, {"atoms": "Si2–N4", "group": "NH₃", "length_ang": 1.927, "bond_order": 0.47, "charge": -0.77, "hydrogen_bonds_accepted": 0, "angle_from_the_leaving_atom": 170}, {"atoms": "Si2–O9", "group": "O(O)", "length_ang": 1.748, "bond_order": 0.62, "charge": -0.62, "hydrogen_bonds_accepted": 0, "angle_from_the_leaving_atom": 80}, {"atoms": "Si2–O10", "group": "OH", "length_ang": 1.72, "bond_order": 0.62, "charge": -0.91, "hydrogen_bonds_accepted": 0, "angle_from_the_leaving_atom": 89}]}, "the products' complex"]}, "other_minima": [{"point": "intermediate 5", "what": "an adduct", "molecules": "Si₃H₁₆N₄O₃ + 2 H₂O", "free_energy_at_25_C_kJ_per_mol": {"ωB97M-V": -21.0, "PBE0-D3(BJ)": -24.8, "r²SCAN-D4": -39.4, "LC-ωPBE-D3(BJ)": -27.7, "ωB97M-V in C-PCM": -14.4}, "energy_without_thermal_terms_by_ωB97M-V_kJ_per_mol": -106.5, "centre": "Si2", "centre's_charge": 1.71, "centre's_neighbours": [{"atoms": "Si2–N5", "group": "N(Si)(Si), which leaves", "length_ang": 1.818, "bond_order": 0.61, "charge": -1.32, "hydrogen_bonds_accepted": 0}, {"atoms": "Si2–N1", "group": "NH₃", "length_ang": 1.962, "bond_order": 0.46, "charge": -0.77, "hydrogen_bonds_accepted": 0, "angle_from_the_leaving_atom": 176}, {"atoms": "Si2–N3", "group": "NH₃", "length_ang": 1.973, "bond_order": 0.44, "charge": -0.75, "hydrogen_bonds_accepted": 0, "angle_from_the_leaving_atom": 93}, {"atoms": "Si2–N4", "group": "NH₃", "length_ang": 1.988, "bond_order": 0.44, "charge": -0.75, "hydrogen_bonds_accepted": 0, "angle_from_the_leaving_atom": 94}, {"atoms": "Si2–O9", "group": "O(O)", "length_ang": 1.754, "bond_order": 0.59, "charge": -0.59, "hydrogen_bonds_accepted": 0, "angle_from_the_leaving_atom": 86}, {"atoms": "Si2–O10", "group": "OH", "length_ang": 1.73, "bond_order": 0.6, "charge": -0.92, "hydrogen_bonds_accepted": 0, "angle_from_the_leaving_atom": 92}]}, {"point": "intermediate 6", "what": "an adduct", "molecules": "Si₃H₁₅N₄O⁺ + HO₂⁻ + 2 H₂O", "free_energy_at_25_C_kJ_per_mol": {"ωB97M-V": -8.6, "PBE0-D3(BJ)": -14.8, "r²SCAN-D4": -23.6, "LC-ωPBE-D3(BJ)": -16.5, "ωB97M-V in C-PCM": 4.2}, "energy_without_thermal_terms_by_ωB97M-V_kJ_per_mol": -77.5, "centre": "Si2", "centre's_charge": 1.73, "centre's_neighbours": [{"atoms": "Si2–N5", "group": "N(Si)(Si), which leaves", "length_ang": 1.766, "bond_order": 0.65, "charge": -1.34, "hydrogen_bonds_accepted": 0}, {"atoms": "Si2–N1", "group": "NH₂", "length_ang": 1.711, "bond_order": 0.85, "charge": -1.02, "hydrogen_bonds_accepted": 0, "angle_from_the_leaving_atom": 118}, {"atoms": "Si2–N3", "group": "NH₃", "length_ang": 1.97, "bond_order": 0.45, "charge": -0.76, "hydrogen_bonds_accepted": 0, "angle_from_the_leaving_atom": 93}, {"atoms": "Si2–N4", "group": "NH₃", "length_ang": 2.001, "bond_order": 0.42, "charge": -0.75, "hydrogen_bonds_accepted": 0, "angle_from_the_leaving_atom": 91}, {"atoms": "Si2–O10", "group": "OH", "length_ang": 1.646, "bond_order": 0.77, "charge": -0.92, "hydrogen_bonds_accepted": 1, "angle_from_the_leaving_atom": 113}]}], "ways_into_side_wells": [{"from": "intermediate 5", "to": "an adduct", "point": "saddle 6", "what": "Between the two ends of its descents, H26 moves from N4 to O12 and H32 moves from O12 to O9.", "unstable_mode_per_cm": "1060i", "that_mode_mostly_changes": ["N4–H26", "O12–H26"], "free_energy_at_25_C_kJ_per_mol": {"ωB97M-V": 56.4, "PBE0-D3(BJ)": 48.3, "r²SCAN-D4": 32.0, "LC-ωPBE-D3(BJ)": 47.7, "ωB97M-V in C-PCM": 64.5}, "energy_without_thermal_terms_by_ωB97M-V_kJ_per_mol": -24.1, "centre": "Si2", "centre's_charge": 1.7, "centre's_neighbours": [{"atoms": "Si2–N5", "group": "N(Si)(Si), which leaves", "length_ang": 1.819, "bond_order": 0.62, "charge": -1.32, "hydrogen_bonds_accepted": 0}, {"atoms": "Si2–N1", "group": "NH₃", "length_ang": 1.944, "bond_order": 0.47, "charge": -0.76, "hydrogen_bonds_accepted": 0, "angle_from_the_leaving_atom": 92}, {"atoms": "Si2–N3", "group": "NH₃", "length_ang": 1.979, "bond_order": 0.45, "charge": -0.75, "hydrogen_bonds_accepted": 0, "angle_from_the_leaving_atom": 169}, {"atoms": "Si2–N4", "group": "NH₂", "length_ang": 1.861, "bond_order": 0.59, "charge": -0.89, "hydrogen_bonds_accepted": 1, "angle_from_the_leaving_atom": 95}, {"atoms": "Si2–O9", "group": "OH(O)", "length_ang": 1.956, "bond_order": 0.38, "charge": -0.4, "hydrogen_bonds_accepted": 0, "angle_from_the_leaving_atom": 87}, {"atoms": "Si2–O10", "group": "OH", "length_ang": 1.715, "bond_order": 0.62, "charge": -0.92, "hydrogen_bonds_accepted": 0, "angle_from_the_leaving_atom": 98}], "other_changing_bonds": [{"atoms": "N4–H26", "length_ang": 1.325, "bond_order": 0.41}, {"atoms": "O9–H32", "length_ang": 1.039, "bond_order": 0.63}, {"atoms": "O12–H26", "length_ang": 1.193, "bond_order": 0.45}, {"atoms": "O12–H32", "length_ang": 1.509, "bond_order": 0.21}]}, {"from": "an adduct", "to": "an adduct", "point": "saddle 7", "what": "Between the two ends of its descents, Si2–O9 breaks and H14 moves from N1 to O8.", "unstable_mode_per_cm": "101i", "that_mode_mostly_changes": ["Si2–O9"], "free_energy_at_25_C_kJ_per_mol": {"ωB97M-V": 70.0, "PBE0-D3(BJ)": 65.2, "r²SCAN-D4": 52.3, "LC-ωPBE-D3(BJ)": 67.0, "ωB97M-V in C-PCM": 81.6}, "energy_without_thermal_terms_by_ωB97M-V_kJ_per_mol": -10.1, "centre": "Si2", "centre's_charge": 1.73, "centre's_neighbours": [{"atoms": "Si2–N5", "group": "N(Si)(Si), which leaves", "length_ang": 1.811, "bond_order": 0.63, "charge": -1.33, "hydrogen_bonds_accepted": 0}, {"atoms": "Si2–N1", "group": "NH₃", "length_ang": 1.891, "bond_order": 0.54, "charge": -0.78, "hydrogen_bonds_accepted": 0, "angle_from_the_leaving_atom": 91}, {"atoms": "Si2–N3", "group": "NH₃", "length_ang": 2.023, "bond_order": 0.42, "charge": -0.76, "hydrogen_bonds_accepted": 0, "angle_from_the_leaving_atom": 166}, {"atoms": "Si2–N4", "group": "NH₂", "length_ang": 1.761, "bond_order": 0.76, "charge": -0.98, "hydrogen_bonds_accepted": 1, "angle_from_the_leaving_atom": 95}, {"atoms": "Si2–O9", "group": "OH(O)", "length_ang": 2.843, "bond_order": 0.07, "charge": -0.46, "hydrogen_bonds_accepted": 0, "angle_from_the_leaving_atom": 81}, {"atoms": "Si2–O10", "group": "OH", "length_ang": 1.68, "bond_order": 0.68, "charge": -0.91, "hydrogen_bonds_accepted": 0, "angle_from_the_leaving_atom": 101}], "other_changing_bonds": [{"atoms": "N1–H14", "length_ang": 1.081, "bond_order": 0.7}]}], "net_reaction": {"about": "That bond's reaction with the neutral reagent, between separate molecules in the continuum with no explicit water, each at 1 mol/L but for water, which is pure. Against eight measured equilibria, ωB97M-V's net reactions are 28 kJ/mol (109%) too favourable for the four in which HF replaces a borate's OH, and 6 (47%) off on average for the rest.", "smiles": "N[Si](N)(N)N([SiH3])[SiH3] + OO >> N[Si](N)(N)OO + [SiH3]N[SiH3]", "free_energy_at_25_C_kJ_per_mol": {"ωB97M-V": -25.9, "PBE0-D3(BJ)": -21.2, "r²SCAN-D4": -32.1, "LC-ωPBE-D3(BJ)": -17.4, "CCSD(T)": -25.8, "ωB97M-V in C-PCM": -28.6}, "energy_without_thermal_terms_by_ωB97M-V_kJ_per_mol": -9.5}, "other_saddles_or_held_points": {"about": "These are the structures' own B3LYP-D4 energies, with no thermal terms, above the reactants' complex. None is on the paths above.", "list": [{"between": ["intermediate 5", "intermediate 3"], "is_a_saddle": true, "energy_kJ_per_mol": -14.5, "changing_bonds_ang": ["N–H 1.34", "O–H 1.17"]}, {"between": ["intermediate 6", "intermediate 3"], "is_a_saddle": true, "energy_kJ_per_mol": 8.1, "changing_bonds_ang": ["Si–O 2.63"]}, {"between": ["an adduct", "an adduct"], "is_a_saddle": true, "energy_kJ_per_mol": 16.4, "changing_bonds_ang": ["N–H 1.27", "O–H 1.24", "O–H 1.68"]}, {"between": ["the products' complex", "a side reaction's product"], "is_a_saddle": true, "energy_kJ_per_mol": 31.8, "changing_bonds_ang": ["N–Si 2.90", "Si–N 2.40"]}]}, "starts_in_the_search": 9345, "doubts": ["Some of these results are doubtful; see the notes after them."], "series": ["Si–N(SiH₃)₂, with NH₂ or OH on the centre, in which what changes is the number of OH groups on the centre", "Si–N(SiH₃)₂, with NH₂ or F on the centre, in which what changes is the number of F groups on the centre", "Si(NH₂)₃ bound to N, in which what changes is the group that leaves", "Si(NH₂)₃ bound to SiH₃ through a bridge, in which what changes is the bridge", "Si(NH₂)₃–N(SiH₃)₂ with each etchant"], "structures_ang": {"the separate cluster": ["N 1.807 -1.118 0.863", "Si 0.476 -0.040 0.820", "N 1.180 1.517 1.002", "N -0.638 -0.689 1.956", "N -0.447 0.081 -0.665", "Si -1.771 -1.019 -0.920", "Si 0.114 1.170 -1.901", "H 1.645 -2.122 0.871", "H 2.655 -0.896 0.346", "H 0.599 2.352 0.958", "H 1.931 1.647 1.678", "H -1.552 -0.261 2.090", "H -0.289 -1.055 2.839", "H -2.937 -0.713 -0.053", "H -2.219 -0.906 -2.331", "H -1.373 -2.428 -0.673", "H -0.627 0.890 -3.157", "H -0.118 2.595 -1.552", "H 1.563 0.993 -2.170"], "the reactants' complex": ["N 1.005 -0.116 1.511", "Si -0.532 -0.069 0.695", "N -0.728 1.602 0.278", "N -0.435 -1.140 -0.622", "N -1.877 -0.625 1.656", "Si -3.067 0.508 2.229", "Si -1.989 -2.328 2.015", "O 3.114 -0.042 -0.199", "O 3.426 1.363 -0.297", "O 0.896 0.775 -3.800", "O 1.310 2.346 -1.551", "O 2.255 -1.198 -2.512", "H 1.180 0.665 2.149", "H 1.190 -0.978 2.028", "H -0.601 2.300 1.013", "H -1.551 1.853 -0.271", "H 0.364 -1.152 -1.253", "H -1.277 -1.476 -1.083", "H -4.058 -0.233 3.047", "H -3.785 1.171 1.111", "H -2.455 1.571 3.067", "H -2.700 -3.086 0.952", "H -0.626 -2.897 2.156", "H -2.727 -2.521 3.287", "H 2.331 -0.070 0.452", "H 0.583 2.092 -0.923", "H -0.029 0.493 -3.864", "H 1.374 0.003 -3.405", "H 2.650 1.734 -0.820", "H 1.121 1.835 -2.374", "H 2.635 -0.767 -1.706", "H 3.003 -1.612 -2.966"], "saddle 1": ["N -0.672 -1.555 0.817", "Si -1.103 0.006 0.320", "N -2.673 0.357 0.954", "N -0.185 1.339 1.199", "N -1.260 0.404 -1.352", "Si -2.364 1.676 -1.804", "Si -0.341 -0.419 -2.582", "O 1.904 1.048 -0.586", "O 1.284 -0.255 -0.394", "O 2.955 -1.961 -1.597", "O 2.635 -0.904 1.799", "O 0.998 0.307 3.595", "H -1.387 -2.174 1.189", "H 0.175 -2.042 0.547", "H -3.464 -0.185 0.609", "H -2.783 0.510 1.956", "H 0.175 1.016 2.126", "H -0.765 2.168 1.364", "H -3.785 1.250 -1.821", "H -2.004 2.107 -3.181", "H -2.225 2.848 -0.907", "H 0.898 0.296 -2.990", "H -0.062 -1.830 -2.242", "H -1.197 -0.432 -3.802", "H 0.639 1.626 0.639", "H 1.729 1.240 -1.526", "H 2.330 -1.322 -1.149", "H 3.736 -1.978 -1.024", "H 2.111 -0.701 0.966", "H 2.662 -1.871 1.852", "H 0.417 -0.355 3.999", "H 1.623 -0.214 3.025"], "intermediate 1": ["N -1.222 0.562 -1.451", "Si -1.178 -0.416 -0.036", "N -1.921 -1.934 0.290", "N -2.971 0.444 0.480", "N -0.419 0.360 1.368", "Si 0.211 1.956 1.162", "Si -0.353 -0.529 2.848", "O 0.404 -1.157 -0.443", "O 0.385 -2.005 -1.624", "O 1.757 -0.417 -3.341", "O 3.425 0.915 -1.623", "O 2.905 -0.839 0.399", "H -0.523 0.457 -2.179", "H -2.037 1.071 -1.779", "H -2.908 1.466 0.500", "H -1.441 -2.798 0.058", "H -3.739 0.210 -0.158", "H -3.269 0.156 1.416", "H -0.859 2.936 0.827", "H 0.842 2.396 2.433", "H 1.235 2.043 0.090", "H 0.391 0.266 3.859", "H -1.707 -0.804 3.400", "H 0.336 -1.837 2.699", "H -2.920 -2.077 0.403", "H 1.945 -0.964 0.162", "H 1.196 0.227 -3.798", "H 0.865 -1.438 -2.286", "H 2.354 0.123 -2.763", "H 3.021 1.759 -1.369", "H 2.903 -0.461 1.291", "H 3.296 0.331 -0.832"], "saddle 2": ["N -0.183 -1.949 -0.218", "Si 0.288 -0.388 0.304", "N 2.028 -0.529 -0.309", "N -1.656 -0.024 0.659", "N 0.678 -0.135 2.011", "Si 0.820 -1.547 3.003", "Si 0.918 1.478 2.596", "O 0.125 1.137 -0.517", "O 1.325 1.602 -1.203", "O -3.254 -0.473 -1.875", "O -1.718 1.702 -2.514", "O 0.745 1.274 -3.843", "H -1.126 -2.324 -0.176", "H 0.488 -2.638 -0.541", "H 2.743 -0.584 0.416", "H 1.953 0.681 -0.905", "H -1.827 0.937 0.966", "H -1.998 -0.630 1.410", "H -0.476 -2.266 3.132", "H 1.804 -2.511 2.445", "H 1.266 -1.149 4.360", "H -0.312 2.303 2.457", "H 1.284 1.428 4.032", "H 2.002 2.176 1.857", "H 2.225 -1.250 -1.004", "H -2.261 -0.190 -0.162", "H -2.858 -1.264 -2.269", "H -1.056 1.555 -3.222", "H -1.166 1.593 -1.707", "H 1.014 1.362 -2.890", "H 0.903 0.344 -4.064", "H -2.721 0.281 -2.231"], "intermediate 2": ["N 0.377 1.148 1.918", "Si 0.156 0.624 0.307", "N 1.415 2.054 -0.284", "N -0.872 -0.895 0.904", "N -1.180 1.343 -0.595", "Si -1.388 0.933 -2.267", "Si -2.210 2.449 0.256", "O 0.869 -1.755 -0.851", "O 1.157 -0.334 -0.657", "O 0.555 -2.277 3.103", "O 2.307 -2.701 1.073", "O 1.124 -2.050 -3.436", "H 0.913 1.966 2.192", "H -0.025 0.676 2.722", "H 1.108 2.985 0.014", "H 2.365 1.924 0.077", "H -1.856 -0.679 1.077", "H -0.489 -1.355 1.748", "H -2.574 1.646 -2.800", "H -0.203 1.321 -3.076", "H -1.593 -0.527 -2.451", "H -2.841 1.805 1.438", "H -3.282 2.912 -0.658", "H -1.461 3.638 0.741", "H 1.225 -2.513 2.408", "H -0.796 -1.595 0.150", "H 1.494 2.086 -1.304", "H 0.141 -3.117 3.349", "H 1.752 -2.377 0.276", "H 2.526 -3.624 0.878", "H 0.272 -1.785 -3.812", "H 1.013 -1.928 -2.438"], "saddle 3": ["N 0.182 0.033 2.466", "Si 0.202 0.086 0.712", "N 1.386 1.650 0.788", "N -0.648 -1.672 0.655", "N -1.276 1.021 0.374", "Si -2.128 1.654 1.743", "Si -1.797 1.261 -1.259", "O 1.270 -1.273 -1.441", "O 0.641 -0.044 -0.966", "O 2.206 -1.043 0.823", "O 3.032 -0.319 -3.149", "O -0.804 -2.623 -2.265", "H -0.030 -0.842 2.941", "H 0.909 0.514 2.990", "H 1.359 2.166 -0.095", "H 1.146 2.314 1.530", "H -1.501 -1.668 1.223", "H -0.062 -2.430 1.015", "H -1.314 2.576 2.578", "H -3.270 2.462 1.229", "H -2.721 0.616 2.625", "H -3.083 2.010 -1.234", "H -2.067 -0.003 -1.991", "H -0.856 2.074 -2.074", "H 2.061 -1.392 -0.126", "H -0.922 -1.952 -0.298", "H 2.360 1.368 0.936", "H 2.209 -1.807 1.419", "H 2.523 0.034 -3.894", "H 2.340 -0.684 -2.515", "H -1.378 -1.984 -2.712", "H 0.029 -2.102 -2.028"], "intermediate 3": ["N -0.461 2.180 0.179", "Si -0.307 0.408 -0.211", "N -2.252 0.388 -0.586", "N 1.643 0.559 0.076", "N -0.562 -0.271 1.473", "Si -0.871 -1.965 1.633", "Si -0.561 0.769 2.844", "O -0.132 2.206 -2.357", "O -0.035 0.799 -1.994", "O -0.126 -1.244 -0.797", "O 2.316 -2.322 -1.155", "O 2.202 -0.265 -3.174", "H 0.282 2.638 0.704", "H -1.350 2.519 0.542", "H -2.510 1.021 -1.349", "H -2.808 0.657 0.232", "H 1.879 0.935 0.998", "H 2.109 -0.350 0.009", "H 0.292 -2.857 1.385", "H -2.018 -2.454 0.822", "H -1.264 -2.220 3.051", "H -0.586 -0.032 4.096", "H 0.665 1.615 2.905", "H -1.725 1.697 2.907", "H -0.287 2.575 -1.419", "H 2.091 1.163 -0.618", "H -2.575 -0.544 -0.858", "H -0.481 -1.393 -1.684", "H 1.376 -2.054 -0.982", "H 2.292 -3.278 -1.305", "H 2.369 -1.031 -2.589", "H 1.396 0.150 -2.777"], "held point 1": ["N -0.261 0.164 1.258", "Si -0.400 0.737 -0.408", "N -2.339 0.552 -0.338", "N 1.532 0.757 -0.548", "N -0.310 -1.872 -0.986", "Si -1.206 -2.844 0.075", "Si 1.134 -2.414 -1.694", "O -1.380 -0.313 -2.698", "O -0.452 0.641 -2.138", "O -0.510 2.421 -0.307", "O 2.547 2.779 1.313", "O 0.465 2.203 2.995", "H -1.094 -0.237 1.687", "H 0.504 -0.485 1.440", "H -2.777 1.009 -1.142", "H -2.707 1.010 0.502", "H 1.955 1.425 0.126", "H 1.979 -0.152 -0.387", "H -0.596 -3.033 1.429", "H -1.464 -4.228 -0.431", "H -2.552 -2.246 0.331", "H 1.201 -3.895 -1.893", "H 1.363 -1.788 -3.027", "H 2.358 -2.077 -0.892", "H -1.088 -1.138 -2.135", "H 1.826 1.060 -1.481", "H -2.688 -0.412 -0.324", "H -0.137 2.813 0.495", "H 1.837 2.653 1.990", "H 3.375 2.580 1.775", "H 0.136 1.473 2.391", "H -0.251 2.856 3.021"], "the products' complex": ["N -1.941 0.982 0.558", "Si -0.309 0.770 1.036", "N 0.350 1.540 -0.620", "N -0.922 -0.163 2.660", "N -0.813 -1.894 -1.658", "Si -1.446 -1.167 -3.079", "Si -1.573 -2.924 -0.509", "O 1.467 -0.781 -0.373", "O 0.610 -0.641 0.808", "O 0.404 1.915 2.010", "O 3.633 0.303 0.525", "O 2.863 2.798 1.206", "H -2.214 1.302 -0.365", "H -2.718 0.529 1.030", "H -0.353 1.708 -1.342", "H 0.995 0.787 -0.958", "H -1.457 -1.013 2.456", "H -1.516 0.436 3.243", "H -1.753 0.283 -2.904", "H -2.704 -1.863 -3.451", "H -0.486 -1.260 -4.213", "H -2.295 -2.216 0.585", "H -2.573 -3.770 -1.211", "H -0.560 -3.800 0.134", "H 0.083 -1.492 -1.307", "H -0.129 -0.444 3.243", "H 0.885 2.404 -0.510", "H 1.249 2.322 1.701", "H 4.318 0.220 -0.154", "H 2.805 -0.158 0.138", "H 2.891 3.370 0.425", "H 3.206 1.915 0.897"], "saddle 4": ["N 2.067 0.781 0.700", "Si 0.820 0.008 -0.315", "N -0.537 1.305 0.384", "N 1.097 1.264 -1.821", "N 0.221 -1.358 1.013", "Si 0.991 -2.927 0.699", "Si 0.148 -0.976 2.731", "O -1.640 -1.122 -0.549", "O -0.512 -0.610 -1.331", "O 1.922 -1.122 -1.043", "O -3.396 0.604 -1.468", "O -1.596 2.547 -2.152", "H 1.812 1.444 1.427", "H 2.803 0.177 1.062", "H -0.276 1.847 1.209", "H -0.817 1.974 -0.345", "H 1.354 0.737 -2.659", "H 0.277 1.835 -2.070", "H 0.595 -3.492 -0.604", "H 0.447 -3.839 1.750", "H 2.454 -2.912 0.909", "H -0.209 0.441 2.950", "H -0.879 -1.824 3.386", "H 1.462 -1.256 3.360", "H -0.845 -1.397 0.484", "H 1.875 1.896 -1.617", "H -1.400 0.799 0.608", "H 2.853 -0.952 -0.847", "H -3.991 0.875 -0.754", "H -2.776 -0.077 -1.055", "H -2.321 1.903 -1.940", "H -2.003 3.424 -2.103"], "intermediate 4": ["N 2.405 0.629 -0.071", "Si 0.747 0.289 -0.616", "N 0.112 1.856 0.427", "N 0.850 1.461 -2.220", "N 0.428 -0.860 1.018", "Si 0.391 -2.609 0.613", "Si 1.508 -0.484 2.398", "O -1.881 0.116 0.126", "O -0.959 0.037 -1.011", "O 1.242 -1.067 -1.569", "O -3.515 -1.884 -0.282", "O -3.336 2.111 -0.770", "H 2.691 1.599 0.046", "H 3.141 0.133 -0.569", "H 0.015 2.707 -0.131", "H -0.841 1.591 0.729", "H 1.576 1.104 -2.847", "H -0.027 1.466 -2.751", "H -0.092 -3.299 1.838", "H 1.758 -3.088 0.333", "H -0.560 -2.884 -0.476", "H 1.613 0.962 2.659", "H 0.847 -1.092 3.587", "H 2.810 -1.152 2.225", "H -0.571 -0.601 1.203", "H 1.089 2.439 -2.032", "H 0.662 2.112 1.250", "H 0.528 -1.442 -2.102", "H -2.860 -1.128 -0.128", "H -2.963 -2.672 -0.392", "H -4.000 2.312 -0.095", "H -2.807 1.338 -0.390"], "saddle 5": ["N 2.008 0.774 0.688", "Si 0.783 0.097 -0.379", "N -0.571 1.262 0.449", "N 0.959 1.350 -1.832", "N 0.185 -1.506 1.253", "Si 0.917 -3.043 0.788", "Si 0.347 -1.032 2.935", "O -1.797 -0.866 -0.450", "O -0.546 -0.695 -1.193", "O 1.841 -1.055 -1.093", "O -3.268 0.634 -1.932", "O -1.564 2.673 -2.463", "H 1.773 1.408 1.446", "H 2.798 0.195 0.962", "H -0.427 1.516 1.428", "H -0.733 2.133 -0.062", "H 1.255 0.852 -2.677", "H 0.089 1.860 -2.080", "H 0.450 -3.477 -0.542", "H 0.488 -4.080 1.772", "H 2.389 -2.963 0.883", "H -0.065 0.377 3.124", "H -0.498 -1.880 3.814", "H 1.763 -1.206 3.329", "H -0.801 -1.463 0.897", "H 1.682 2.047 -1.636", "H -1.439 0.691 0.374", "H 2.780 -0.888 -0.938", "H -4.053 0.885 -1.423", "H -2.729 0.014 -1.316", "H -2.231 1.969 -2.244", "H -1.783 3.417 -1.884"], "intermediate 5": ["N 1.087 -1.514 -1.185", "Si 0.106 -0.565 0.225", "N -1.531 -1.227 -0.656", "N 1.888 -0.011 0.910", "N -0.815 0.403 1.457", "Si -1.519 1.914 1.000", "Si -0.963 -0.242 3.051", "O 0.566 0.869 -2.143", "O 0.089 0.885 -0.761", "O 0.096 -1.980 1.222", "O 3.052 1.350 -1.519", "O -1.644 0.183 -3.294", "H 0.637 -2.372 -1.510", "H 1.107 -0.823 -1.965", "H -2.340 -0.998 -0.074", "H -1.548 -2.243 -0.776", "H 1.757 0.669 1.662", "H 2.472 -0.760 1.294", "H -2.393 2.356 2.129", "H -2.426 1.836 -0.175", "H -0.568 3.039 0.794", "H -1.866 -1.418 3.174", "H 0.341 -0.595 3.672", "H -1.553 0.810 3.929", "H 2.051 -1.765 -0.951", "H 2.435 0.469 0.177", "H -1.697 -0.797 -1.581", "H 0.922 -2.474 1.306", "H 2.098 1.235 -1.841", "H 3.170 2.303 -1.398", "H -0.766 0.518 -2.902", "H -2.243 0.944 -3.273"], "intermediate 6": ["N -0.072 -2.297 0.786", "Si 0.210 -0.691 0.267", "N -1.702 -0.535 -0.183", "N 2.111 -0.903 0.854", "N 0.709 -0.447 -1.409", "Si 0.809 -1.846 -2.428", "Si 1.120 1.153 -1.933", "O -1.861 2.144 1.381", "O -2.361 2.310 0.014", "O 0.173 0.703 1.142", "O -3.239 0.113 2.345", "O 2.212 2.356 1.864", "H -0.981 -2.749 0.761", "H 0.638 -2.906 1.181", "H -2.315 -0.670 0.635", "H -1.996 -1.202 -0.901", "H 2.581 -1.701 0.417", "H 2.194 -1.029 1.868", "H -0.497 -2.553 -2.508", "H 1.201 -1.426 -3.795", "H 1.814 -2.823 -1.932", "H 2.266 1.702 -1.160", "H 1.500 1.114 -3.366", "H -0.013 2.098 -1.770", "H -4.187 0.305 2.297", "H 2.666 -0.075 0.623", "H -1.932 0.409 -0.526", "H -0.695 1.296 1.230", "H 2.660 2.557 1.030", "H -2.781 0.942 1.999", "H -1.707 2.907 -0.387", "H 1.475 1.749 1.602"], "saddle 6": ["N 0.324 1.810 -1.256", "Si 0.556 0.496 0.157", "N 1.947 -0.240 -1.043", "N 0.806 -0.986 1.255", "N -0.946 1.062 1.012", "Si -2.530 0.631 0.468", "Si -0.716 2.109 2.369", "O -0.442 -0.542 -2.410", "O -0.623 -0.594 -0.960", "O 1.664 1.562 0.917", "O 0.513 -3.078 -2.719", "O -0.240 -2.887 0.010", "H -0.074 1.325 -2.080", "H -0.320 2.550 -0.970", "H 2.394 -1.093 -0.697", "H 1.494 -0.479 -1.940", "H 1.788 -1.196 1.453", "H 0.358 -0.849 2.162", "H -3.520 1.359 1.310", "H -2.858 -0.813 0.610", "H -2.813 1.037 -0.934", "H 0.230 1.552 3.372", "H -0.248 3.476 2.012", "H -2.016 2.283 3.071", "H 1.193 2.266 -1.548", "H 0.278 -2.075 0.714", "H 2.700 0.428 -1.231", "H 2.186 1.183 1.636", "H 0.182 -2.140 -2.754", "H 0.329 -3.304 -1.784", "H -1.003 -3.257 0.479", "H -0.595 -1.595 -0.684"], "saddle 7": ["N -1.143 -1.464 -0.058", "Si 0.295 -0.502 0.706", "N 1.341 -1.533 -0.686", "N 1.555 0.714 0.526", "N -0.855 0.584 1.588", "Si -1.448 2.107 1.017", "Si -1.398 0.018 3.134", "O -1.418 -0.198 -2.345", "O -0.836 0.860 -1.518", "O 0.661 -1.617 1.909", "O 0.654 -1.168 -3.559", "O 1.686 1.830 -2.044", "H -2.000 -1.330 0.483", "H -1.351 -1.106 -1.057", "H 1.167 -2.540 -0.615", "H 2.350 -1.425 -0.551", "H 1.511 1.481 1.195", "H 2.519 0.384 0.478", "H -1.745 2.967 2.198", "H -2.721 2.017 0.254", "H -0.449 2.842 0.208", "H -0.330 -0.020 4.167", "H -2.455 0.941 3.629", "H -2.011 -1.335 3.061", "H -0.986 -2.475 -0.117", "H 1.695 1.473 -1.111", "H 1.157 -1.281 -1.674", "H 1.407 -1.389 2.481", "H 1.075 -0.437 -4.033", "H -0.190 -0.772 -3.150", "H 2.277 1.241 -2.537", "H -0.011 1.133 -1.980"]}, "notes_on_the_results": {"doubts": ["The highest point of the climb is held point 1, and no saddle, so the barrier is only a rough one."]}, "run_times": ["search by a learned potential (OrbMol-v2) plus a model of solvation (32 atoms): 979 s on 32 vCPUs (AMD EPYC).", "convergence of saddles, with the descents to their ends, by B3LYP-D4 in C-PCM water, in PySCF, 20 runs (32 atoms): 103 to 1,574 s each on 16 vCPUs (AMD EPYC, Intel Xeon).", "relaxation of the lowest candidates by B3LYP-D4 in C-PCM water, in PySCF, 12 runs (32 atoms): 52 to 902 s each on 16 vCPUs (AMD EPYC, Intel Xeon).", "vibrations by B3LYP-D4 in C-PCM water, in PySCF, 17 runs (32 atoms): 662 to 1,385 s each on 32 vCPUs (AMD EPYC, Intel Xeon).", "def2-TZVPD single points in PySCF, in four functionals in SMD water, and in ωB97M-V also in C-PCM and a vacuum, 16 runs (32 atoms): 594 to 1,065 s each on 8 vCPUs (AMD EPYC, Intel Xeon).", "search by a learned potential (OrbMol-v2) plus a model of solvation, 6 runs (13 to 32 atoms): 116 to 1,134 s each on 16 vCPUs (AMD EPYC, Intel Xeon).", "relaxed scan of a bond by B3LYP-D4 in C-PCM water, in PySCF, 2 runs (32 atoms): 746 to 1,207 s each on 16 vCPUs (AMD EPYC, Intel Xeon).", "relaxation of the lowest candidates by B3LYP-D4 in C-PCM water, in PySCF (19 atoms): 196 s on 8 vCPUs (AMD EPYC).", "vibrations by B3LYP-D4 in C-PCM water, in PySCF (19 atoms): 234 s on 16 vCPUs (AMD EPYC).", "relaxation of the lowest candidates by B3LYP-D4 in C-PCM water, in PySCF, 4 runs (4 to 13 atoms): 19 to 180 s each on 4 vCPUs (AMD EPYC).", "vibrations by B3LYP-D4 in C-PCM water, in PySCF, 4 runs (4 to 13 atoms): 13 to 307 s each on 4 vCPUs (AMD EPYC, Intel Xeon).", "search by a learned potential (OrbMol-v2) plus a model of solvation, 2 runs (4 to 10 atoms): 60 to 133 s each on 4 vCPUs (AMD EPYC).", "def2-TZVPD single points in PySCF, in four functionals in SMD water, and in ωB97M-V also in C-PCM and a vacuum, 5 runs (4 to 19 atoms): 22 to 182 s each on 4 vCPUs (AMD EPYC, Intel Xeon)."]}